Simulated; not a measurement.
{"formula": "AcCO", "space_group": "C2/m", "property": "spin–orbit splittings at the band edges", "method": {"name": "r²SCAN with spin–orbit coupling", "program": "dft", "known_error": "In our tests on 11 semiconductors with no atom heavier than tellurium, r²SCAN's split-off energies were typically 5% under the measured ones (in Carrier and Wei, arXiv:cond-mat/0403409), while its gaps are usually too narrow, and its spin splittings have had only one test against measurement (Sakano et al., arXiv:1205.3005)."}, "notes": ["The bands, and so the gap, were made self-consistent with spin–orbit coupling, with no atom moved.", "The crystal has an inversion, which with time reversal keeps every level twofold, so no band's spins are split.", "The ground state's gap with the coupling is from another run, whose band edges were sought in another way.", "Coordinates of k are in the reciprocal axes of the conventional cell.", "The remaining notes are on the crystal's structure and ground state.", "The gap in r²SCAN is typically 20 to 30% too narrow, by our tests."], "values": {"r²SCAN_gap_without_the_coupling_eV": 3.65, "r²SCAN_gap_with_the_coupling_eV": 3.56, "valence_top_at": "near k = (0.99, 0.34, 0.01)", "conduction_bottom_at": "near k = (0.01, 0.01, 0.41)", "valence_spin_splitting_meV": 0, "valence_spin_splitting_coefficient_α_eV_Å": 0, "conduction_spin_splitting_meV": 0, "conduction_spin_splitting_coefficient_α_eV_Å": 0}, "structure": {"cell": {"a": 7.339, "b": 4.167, "c": 7.582, "beta": 94.96}, "sites": [["Ac", "4i", 0.1828, 0, 0.2094], ["C", "4i", 0.4632, 0, 0.5714], ["O", "4i", 0.1542, 0, 0.8801]], "relaxed_in": "r²SCAN", "starting_structure": "a guess, made by putting other elements into another crystal's structure, and relaxing or resizing it with learned potentials"}, "ground_state": {"method": "r²SCAN", "program": "dft", "energy_above_hull_meV_per_atom": 0, "magnetic_order": "none"}, "notes_on_the_results": {"notes": ["Without the coupling, neither edge is a threefold level that lies clear of the other bands, so no split-off energy is given."]}, "run_times": {"this_property": ["r²SCAN+SOC single point with band energies (6 atoms, 96 k-points, with a search for the band edges over many further k-points): 77 s on 16 vCPUs (AMD EPYC)."]}}